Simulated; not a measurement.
{"fragment": "CH2OH", "formula": "CH3O", "face": "Al₃Sc(111)", "about": "Part of a network of reactions for the thermal atomic layer deposition of Al3Sc on itself. The slab was cut from the crystal at rev-vdW-DF2's lattice (a = 4.094 Å), and is 7.3 Å thick, with its lowest 50% of atoms held and Al and Sc outermost. In rev-vdW-DF2 it had the lowest surface energy of 9 endings of 5 low-index faces that aren't polar, each in its smallest cell, at chemical potentials midway between those of the film's equilibria with its two neighbouring solids. In rev-vdW-DF2's tests of this slab with Cl, CO and an adatom, a finer k-mesh than the energies' moved an energy of adsorption by up to 0.03 eV (2.3%), a wider cell (where the site was the same) by 0.04 eV (2.8%), and more held layers by 0.11 eV (7.6%), where the percentages are of those energies' mean size.", "method": "Plane-wave PAW DFT. rev-vdW-DF2 made the structures and vibrations, from starts that learned potentials proposed, and r²SCAN+rVV10, optB88-vdW and RPBE are single points on those structures. optB88-vdW is close kin to rev-vdW-DF2, so their agreement shows little, and RPBE has no dispersion, so it binds large fragments too weakly. A star marks what is adsorbed. Each fragment is alone in its cell on a clean face, where a film that grows is crowded and rough. Energies are electronic, with no zero-point energy unless they say so. The slab is Al48Sc16, with its lowest 32 atoms held, in a cell of 1.16 nm² by 22.5 Å, with a dipole correction. Its k-mesh is 2×2 shifted for structures and 3×3 shifted for energies, which are extrapolated from a Gaussian smearing of 0.2 eV. Each energy had a search for lower electronic states. rev-vdW-DF2's also tested for a magnet, and the other methods have spin only where it found one. Free molecules and solids were relaxed in rev-vdW-DF2 too, in cells and meshes of their own, and each method has one cutoff for them and the slab. Atoms count as bonded within 1.22 times the sum of their covalent radii plus 0.1 Å, and hollows of different stacking aren't told apart. Wavenumbers are with the slab held still, so by the reduced mass the stretch of a bond to one of its atoms is too low, by up to about half where that atom is much the lighter.", "search": "The learned potential PET-MAD relaxed 40 starts, which were made by docking it at random sites. It then tried 16 changes to the lowest. Another learned potential relaxed 96 more starts. DFT relaxed 4 of the proposed structures.", "known_errors": ["Against 9 binding energies of H, O and small molecules on Ru, Rh and Ir, derived from measurements, the mean absolute error was 0.33 eV (29% of the mean size) in rev-vdW-DF2, 0.49 (43%) in r²SCAN+rVV10, 0.33 (29%) in optB88-vdW and 0.29 (25%) in RPBE. In rev-vdW-DF2, all of them were too strong. RPBE's error is mostly that of NH₃ and two alkanes, which it binds too weakly or not at all. In rev-vdW-DF2, 7 differences between them of over 0.2 eV (0.61 on average) were 25% off, and 100% had the right sign. So rev-vdW-DF2 missed our pass mark (0.2 eV and 25%, with differences under 50% off and 85% right in sign). Trends between faces are barely tested. No measured case had a halogen, a precursor or a large ligand, or was on Mo or a compound.", "A random 75 early fragments were searched again, about three times as hard and from another seed. In rev-vdW-DF2 that found a state over 0.1 eV lower (3% of a mean formation energy) in 6 of them, by at most 0.8 eV. The larger ones among them had had about 50 to 65 starts on PET-MAD, where later ones have 112."], "formation_energy_eV": {"reaction": "CH4(g) + H2O(g) → CH2OH* + 1.5 H2(g)", "rev-vdW-DF2": 0.85, "r²SCAN+rVV10": 0.9, "optB88-vdW": 0.79, "RPBE": 1.56, "range": "0.77 eV, 75% of their mean size (0.11 eV without RPBE)", "signs": "agree"}, "in_rev-vdW-DF2": {"bonded": "C to 1 Al and 1 Sc; O to 1 Sc", "bonds_to_the_slab_Å": {"C1–Al(s)": [2.14], "C1–Sc(s)": [2.67], "O4–Sc(s)": [2.17]}, "own_bonds_Å": {"C1–H2": 1.1, "C1–H3": 1.1, "C1–O4": 1.49, "O4–H5": 0.98}, "bader_charge_e": -0.73, "bader_charges_e": {"C1": -0.25, "H2": 0.03, "H3": 0.02, "O4": -1.09, "H5": 0.57}, "work_function_eV": {"clean": 4.43, "with_it": 4.04}, "d_band_centre_of_the_bonded_atoms_when_clean_eV": 1.95, "largest_move_of_a_slab_atom_Å": 0.2, "wavenumbers_cm-1": "86 132 145 309 340 414 601 805 1065 1154 1254 1384 2929 3000 3614", "poses_and_their_eV_above_it_on_the_structures_mesh": [["C to 1 Al and 1 Sc; O to 1 Sc", 0.0], ["C to 1 Al and 1 Sc; H to 1 Sc; O to 1 Al", 0.24], ["C to 1 Al and 1 Sc; H to 1 Sc; O to 1 Al", 0.26]], "structure_Å": "C1 0.00 0.00 1.91; H2 0.98 -0.23 2.37; H3 -0.47 0.84 2.45; O4 -0.83 -1.21 2.13; H5 -1.69 -0.95 2.51; Sc(s) -1.01 -1.55 -0.01; Al(s) 0.40 0.95 0.04"}, "run_times": ["a search for a fragment's poses with the learned potential PET-MAD (69 atoms): 170 s on 16 vCPUs (AMD EPYC).", "relaxations with a learned potential, and not DFT (69 atoms): 11 s on one shared H100.", "rev-vdW-DF2 relaxation of a slab, 5 runs (64 to 69 atoms): 17 to 152 s each on 16 vCPUs (AMD EPYC, Intel Xeon).", "rev-vdW-DF2 single point on a slab, with a search for lower electronic states, 3 runs (64 to 69 atoms): 12 to 119 s each on 16 vCPUs (AMD EPYC).", "r²SCAN+rVV10 single point on a slab, with a search for lower electronic states, 2 runs (64 to 69 atoms): 60 to 69 s each on 16 vCPUs (AMD EPYC).", "optB88-vdW single point on a slab, with a search for lower electronic states, 2 runs (64 to 69 atoms): 29 to 48 s each on 16 vCPUs (AMD EPYC, Intel Xeon).", "RPBE single point on a slab, with a search for lower electronic states, 2 runs (64 to 69 atoms): 25 to 55 s each on 16 vCPUs (AMD EPYC, Intel Xeon).", "rev-vdW-DF2 force constants of an adsorbate by finite differences in the DFT code (69 atoms): 214 s on 16 vCPUs (AMD EPYC)."]}